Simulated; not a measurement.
{"formula": "Ta6CoSn2", "space_group": "P-62m", "property": "magnetic ground state among collinear orders", "method": {"name": "r²SCAN", "program": "dft", "known_error": "On metals of V to Ni other than oxides and halides in our tests, it told rightly whether a magnet has a net moment or is an antiferromagnet in 82 of 96, made strong magnets' net moments 14% too large on average, and gave moments to 13 of 22 that have no magnetic order. Its competing phases and elements may have used any of our builds. Put on one zero, their energies agreed within 0.13 meV per atom in nine of ten, but about one magnetic run in fifty ended in another state."}, "notes": ["The moments are spins alone, and a site's is that within a sphere whose radius is about 0.4 of its atom's shortest bond.", "The values with spin–orbit coupling rest on a further run, with no atom moved and the spins started along c. All the others leave it out.", "r²SCAN puts the magnetic metals Cr, Fe and Co too low in energy beside many of their compounds, so one that has been made can seem unstable, most of all where that element is among its competing phases.", "Plain r²SCAN's moments in the antiferromagnetic metals that we tested were about right where the measured ones are large, but 1 to 2 μB too high where those are about 2 μB or less. Plain r²SCAN also gives moments, small or large, to many metals that have no magnetic order."], "caution": "Some of these results are doubtful; see the notes after them.", "values": {"magnetic_order": "antiferromagnetic", "kind_of_order_is_decided_in_this_method": false, "net_moment_μB_per_formula_unit": 0.0, "site_moments_μB": {"Co": [0.37, -0.37]}, "with_spin_orbit": {"sizes_of_spin_moments_μB": {"Co": 0.39}}, "without_it_on_the_same_k_points": {"sizes_of_spin_moments_μB": {"Co": 0.4}}, "list_of_orders": [{"order": "the ground state's order (spins opposed in all of the Co–Co pairs at 3.44 Å)", "energy_meV_per_magnetic_atom": -1.6}, {"order": "no moments", "energy_meV_per_magnetic_atom": 0}]}, "structure": {"cell": {"a": 7.363, "c": 3.442}, "sites": [["Ta", "3f", 0.3854, 0, 0], ["Ta", "3g", 0.7595, 0, 0.5], ["Co", "1a", 0, 0, 0], ["Sn", "2d", "1/3", "2/3", 0.5]], "relaxed_in": "r²SCAN", "starting_structure": "a calculated one from the Alexandria database"}, "ground_state": {"method": "r²SCAN", "program": "dft", "energy_above_hull_meV_per_atom": 104}, "notes_on_the_results": {"notes": ["By their coarse meshes of k-points, the list's energies can be several meV off.", "The magnetic order is undecided, since the lowest states are too close to rank with confidence. The values are for one of them. Spins are opposed in all of the Co–Co pairs at 3.44 Å. The spins form alternating (001) layers, 3.4 Å apart. DFT often gives a metal weak moments that the real one lacks, so this one's may not be real.", "This is the lowest state found from six collinear starts. The list's distances and energies, per Co, are from rougher runs with fewer k-points, on the structure relaxed from parallel spins. With the full k-points, and relaxed only where that promised a gain, this state lies 4.0 meV per Co below the state without moments. Relaxing this order promised next to no gain, so its structure is the one to which the parallel start relaxed."]}}